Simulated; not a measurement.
{"formula": "CuMoSbO6", "space_group": "P4_2nm", "property": "magnetic ground state among collinear orders", "method": {"name": "r²SCAN+U (U = 2.7 eV on Mo)", "program": "dft", "known_error": "On oxides and halides with a U in our tests, it told rightly whether a magnet has a net moment or is an antiferromagnet in 158 of 184, missed measured ordered moments by 0.3 μB on average, and gave an order to 10 of 11 that really have none. Its competing phases and elements may have used one too. Put on one zero, their energies agreed within 0.13 meV per atom in nine of ten, but about one magnetic run in fifty ended in another state."}, "notes": ["The moments are spins alone, and a site's is that within a sphere whose radius is about 0.4 of its atom's shortest bond. That holds only a third to three quarters of a 4d or 5d ion's spin.", "A label such as O1 counts that element's sites, in the structure's order.", "The values with spin–orbit coupling rest on a further run, with no atom moved and the spins started along c. All the others leave it out.", "r²SCAN binds monovalent Cu in oxides too weakly against divalent Cu and the metal, by about 0.1 eV for each Cu atom in our test against measurement. So it makes Cu₂O unstable against CuO and Cu, though the real one is stable.", "The gap in r²SCAN+U may be too narrow, but a U on Mo or W can also open a gap in a crystal that is really a metal."], "caution": "Some of these results are doubtful; see the notes after them.", "structure": {"cell": {"a": 4.576, "c": 9.474}, "sites": [["Cu", "2a", 0, 0, 0], ["Mo", "2a", 0, 0, 0.3344], ["Sb", "2a", 0, 0, 0.6651], ["O", "4c", 0.1948, 0.1948, 0.4983], ["O", "4c", 0.1998, 0.1998, 0.1727], ["O", "4c", 0.2066, 0.2066, 0.8227]], "relaxed_in": "r²SCAN+U (U = 2.7 eV on Mo)", "starting_structure": "a calculated one from the Alexandria database"}, "values": {"magnetic_order": "ferrimagnetic", "kind_of_order_is_decided_in_this_method": true, "net_moment_μB_per_formula_unit": 0.0, "site_moments_μB": {"Cu": 0.7, "Mo": -0.55, "O1": 0.08, "O3": 0.05}, "with_spin_orbit": {"sizes_of_spin_moments_μB": {"Cu": 0.69, "Mo": 0.55}}, "without_it_on_the_same_k_points": {"sizes_of_spin_moments_μB": {"Cu": 0.7, "Mo": 0.55}}, "list_of_orders": [{"order": "the ground state's order (spins opposed in all of the Cu–Mo pairs at 3.19 Å, all at 3.59 Å and none of the Cu–Cu pairs at 4.57 Å)", "energy_meV_per_magnetic_atom": -79}, {"order": "spins opposed in all of the Cu–Mo pairs at 3.19 Å, half at 3.59 Å and all of the Cu–Cu pairs at 4.57 Å", "energy_meV_per_magnetic_atom": -77}, {"order": "spins opposed in all of the Cu–Mo pairs at 3.19 Å, half at 3.59 Å and half of the Cu–Cu pairs at 4.57 Å", "energy_meV_per_magnetic_atom": -65}, {"order": "parallel spins", "energy_meV_per_magnetic_atom": 0}]}, "ground_state": {"method": "r²SCAN+U", "program": "dft", "energy_above_hull_meV_per_atom": 13}, "notes_on_the_results": {"notes": ["By their coarse meshes of k-points, the list's energies can be several meV off.", "Spins are opposed in all of the Cu–Mo pairs at 3.17 Å and in all at 3.60 Å.", "This is the lowest state found from 16 collinear starts. The list's distances and energies, per Cu or Mo atom, are from rougher runs with fewer k-points, on the structure relaxed from parallel spins. With the two compared states relaxed and with the full k-points, this state lies 81 meV per Cu or Mo atom below parallel spins. The list leaves out further states, from −61 up.", "The electrons with a U may settle in several states, and this is the lowest that a search found in this cell."]}}